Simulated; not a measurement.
{"formula": "As2Se3", "space_group": "C2/m", "property": "a dopant's or impurity's charge states, levels and formation energy", "of": {"defect": "B on Se's site", "site": ["Se", "4i", 0.2728, 0, 0.3345]}, "series": ["Guests on Se's site in As2Se3 (C2/m)", "B on Se's site in different crystals"], "results": {"r²SCAN+rVV10": {"method": {"name": "r²SCAN+rVV10 supercell at one k-point, searched from several starting structures in PBEsol, corrected for its size, and set against HSE06's band edges, with the energies of the states that are stable or nearly so from a larger supercell of 100 atoms at four k-points", "program": "VASP 6.6.1 for the supercells and the alignment of the band edges, and our DFT code for the host's permittivities, gap in HSE06 and competing phases, with our own scripts for the search, the relaxations and the size correction", "known_error": "As it's run here, against 16 measured levels of s and p elements on a site (12 in Si or Ge), this method was 0.09 eV off on average, or 7% of the gap (34% at worst), where guessing mid-gap is 31% off. That passed our mark. It gave no value for 2 more. For impurities of all sorts it missed our pass mark in Ge, since it lacked over a fifth of the levels and it often mistook the change from one guest to another: 29 levels were 24% of the gap off on average, and mostly too high. The tests of the method as it's run here weren't blind: the calculation, and our rules for which values count, were refined after results on those cases had been seen, though nothing was fitted to them. Formation energies were checked only for 8 interstitial 3d metals in Si, and were 0.43 eV (16%) from measured ones on average, and mostly too low.", "formation_energies": "They are VASP's, all lowered by 0.01 eV, which is our DFT code's difference from it on single points at a charge of +1, each with its own elements. That is because VASP's PAW files here are lighter."}, "values": {"host_band_gap_in_HSE06_eV": 1.06, "stable_charges": [3, 1, -3], "further_charges_may_be_stable": true, "transition_levels": [{"charges": "+3/+1", "above_valence_band_eV": 0.27, "below_conduction_band_eV": 0.79}, {"charges": "+1/-3", "above_valence_band_eV": null, "below_conduction_band_eV": null}], "formation_energy_with_fermi_level_at_valence_band_top_eV": {"+3": 0.7, "+2": 1.47, "+1": 1.24, "-1": 2.84, "-2": 3.99, "-3": 4.12}, "formation_energy_with_fermi_level_in_mid_gap_eV": 1.77, "growth_for_these_energies": {"favours_the_defect": "most", "chemical_potentials_from_elements_at_0_K_eV": {"B": -0.27, "Se": -0.2}, "in_equilibrium_with": ["elemental As", "solid BSe from our own calculations"]}, "capture_of_a_carrier": {"check_of_the_relaxation_energy": {"method": "r²SCAN+rVV10 in VASP, on its own structures, corrected for each cell's size", "in_the_first_supercell_at_one_k_point_eV": 0.55, "in_100_atoms_with_four_k_points_eV": 0.49, "note": "If the defect's level is nearly degenerate, those four can hide a real Jahn–Teller distortion, and that cell's value may itself be too low."}, "charge_before": 2, "captures": "hole", "zero_phonon_line_eV": 0.76, "relaxation_energy_eV": 0.55, "mean_phonon_energy_meV": null, "huang_rhys_factor": null, "classical_barrier_to_nonradiative_capture_eV": null, "emission_peak_if_radiative_eV": null, "emission_width_at_300_K_eV": null}}, "bader_charges": {"method": "Bader's partition of r²SCAN+rVV10's density in our DFT code, on VASP's structures and spins, in units of e. They are usually much smaller than formal charges.", "by_the_cell's_charge": {"+3": {"guest": 0.53, "atom_that_it_replaces": -0.42, "nearest_neighbours": [{"element": "As", "count": 2, "mean_charge": 0.4}, {"element": "Se", "count": 2, "mean_charge": -0.39, "in_the_perfect_crystal": -0.4}]}, "+1": {"guest": 0.38, "atom_that_it_replaces": -0.42, "nearest_neighbours": [{"element": "As", "count": 2, "mean_charge": 0.32, "in_the_perfect_crystal": 0.54}, {"element": "Se", "count": 2, "mean_charge": -0.43, "in_the_perfect_crystal": -0.42}]}, "−3": {"guest": -0.1, "atom_that_it_replaces": -0.42, "nearest_neighbours": [{"element": "As", "count": 4, "mean_charge": 0.36}]}}}, "second_code": {"method": "Our DFT code repeated the stable states in r²SCAN+rVV10 as single points on VASP's structures and spins, with its own PAW files and its own energies of the elements. It then searched each for a lower electronic state, with the spin free and the atoms held. The structures, the band edges, any change in a larger supercell and any hydrogen-like estimate are taken from the first calculation, so those aren't checked.", "levels_above_valence_band": {"(+3/+1)": {"VASP_eV": 0.27, "dft_eV": 0.27, "difference_as_percent_of_the_gap": 0.1}}, "formation_energy_from_the_elements_in_mid_gap": {"VASP_eV": 1.72, "dft_eV": 1.71, "difference_as_percent": -0.8}, "search_by_charge": {"+3": "It found no state more than 0.05 eV lower.", "+1": "It found no state more than 0.05 eV lower.", "−3": "It found no state more than 0.05 eV lower."}}}, "HSE06": {"method": {"name": "HSE06 supercell at one k-point, with the atoms relaxed from where r²SCAN+rVV10 left them after a search in PBEsol, and corrected for its size, with r²SCAN+rVV10's changes of energy in a larger supercell of 100 atoms at four k-points", "program": "Our DFT code, after the semilocal runs in VASP 6.6.1, with our own scripts for the search, the relaxations and the size correction", "known_error": "As it's run here, against 18 measured levels of s and p elements on a site (13 in Si or Ge), this method was 0.08 eV off on average, or 9% of the gap (36% at worst), and mostly too high, where guessing mid-gap is 32% off. That passed our mark. For impurities of all sorts it missed our pass mark in Ge, since it lacked over a fifth of the levels and it often mistook the change from one guest to another: 30 levels were 24% of the gap off on average, and mostly too high. The tests of the method as it's run here weren't blind: the calculation, and our rules for which values count, were refined after results on those cases had been seen, though nothing was fitted to them."}, "values": {"stable_charges": null, "transition_levels": null}}, "DD-RSH-CAM": {"method": {"name": "DD-RSH-CAM supercell at one k-point, with the atoms relaxed from where r²SCAN+rVV10 left them after a search in PBEsol, and also from where the other hybrid did, and corrected for its size, with r²SCAN+rVV10's changes of energy in a larger supercell of 100 atoms at four k-points", "program": "Our DFT code, after the semilocal runs in VASP 6.6.1, with our own scripts for the search, the relaxations and the size correction", "known_error": "As it's run here, against 16 measured levels of s and p elements on a site (13 in Si or Ge), this method was 0.10 eV off on average, or 10% of the gap (42% at worst), and mostly too high, where guessing mid-gap is 31% off. That passed our mark. It gave no value for 2 more. For impurities of all sorts it missed our pass mark in Ge, since it lacked over a fifth of the levels and it often mistook the change from one guest to another: 30 levels were 23% of the gap off on average, and mostly too high. The tests of the method as it's run here weren't blind: the calculation, and our rules for which values count, were refined after results on those cases had been seen, though nothing was fitted to them."}, "values": {"host_band_gap_eV": 0.94, "stable_charges": [3, 1, -3], "further_charges_may_be_stable": true, "transition_levels": [{"charges": "+3/+1", "above_valence_band_eV": 0.21, "below_conduction_band_eV": 0.72}, {"charges": "+1/-3", "above_valence_band_eV": 0.79, "below_conduction_band_eV": 0.15}]}}}, "formation_energy_from_the_elements_in_mid_gap": {"about": "The guest comes from its element at 0 K, and any atom that it replaces returns to its own, so no compound limits their chemical potentials. The Fermi level is in the middle of HSE06's gap, and each method has its own lowest charge there. The elements have r²SCAN's structures and magnetic orders in each method, but for weak moments and moves worth under 0.05 eV, and any change that r²SCAN found in a larger supercell is added in each. Unless it's noted otherwise, the r²SCAN and rev-vdW-DF2 values are VASP's, shifted by our DFT code's difference from it on single points in r²SCAN. The HSE06 value comes from the same code and supercells as its levels, with no dispersion forces. The rev-vdW-DF2 value comes from single points in VASP on r²SCAN's structures and spins, at each charge within 0.5 eV of the lowest in r²SCAN. HSE06's and rev-vdW-DF2's formation energies haven't been checked against measurements.", "r²SCAN+rVV10": {"program": "VASP, shifted towards our DFT code", "charge": 1, "energy_eV": 1.71}, "HSE06": {"no_value": "It isn't settled in this method."}, "rev-vdW-DF2": {"program": "VASP, shifted towards our DFT code", "charge": 1, "energy_eV": 1.96}, "agreement": {"on_the_sign": "they agree", "spread_eV": 0.25, "spread_as_percent_of_the_mean_size": 14}}, "explaining_quantities": {"about": "These are for the first supercell, and the charges that came out stable, except those whose energy is only an estimate. Each functional relaxes from the last one's structure, and stops once it's predicted to gain under 8 meV more (16 in r²SCAN, after its first step), so distances may be a few hundredths of an Å off its own minimum, or still the last one's. One k-point can split bonds that should be equal, by as much as 6% for a soft centre in a narrow gap, and so a splitting of that size doesn't show a real distortion. A guest's move off its site may be false too. Orbitals are Kohn–Sham ones at the supercell's one k-point, which misses the band edges, and count from that functional's own valence-band top with no correction for the cell's charge, so they aren't transition levels. The nearest atoms needn't all be bonded.", "host_band_edges_on_r²SCAN+rVV10's_structure_with_the_mean_potentials_aligned": {"r²SCAN+rVV10": {"valence_band_top_eV": 0.0, "conduction_band_bottom_eV": 0.74}, "HSE06": {"valence_band_top_eV": -0.15, "conduction_band_bottom_eV": 0.91}}, "host_static_permittivity_in_r²SCAN_principal_values": [13.2, 77.5, 100.7], "r²SCAN+rVV10": {"moments_and_shares": "within VASP's atomic spheres", "nearest_atoms_of_the_replaced_atom_Å": {"As": [2.4, 2.76, 2.76]}, "by_charge": {"+3": {"nearest_atoms_Å": {"As": [2.02, 2.13], "Se": [2.02, 2.05]}, "guest_off_its_site_Å": 2.39, "largest_move_of_a_host_atom_Å": 0.74, "the_cell's_moment_μB": 0, "highest_filled_orbital": {"eV": -0.2, "percent_on_the_guest": 0}, "lowest_empty_orbital": {"eV": 0.98, "percent_on_the_guest": 1}}, "+1": {"nearest_atoms_Å": {"Se": [2.04, 2.07], "As": [2.07, 2.13]}, "guest_off_its_site_Å": 2.03, "largest_move_of_a_host_atom_Å": 1.13, "the_cell's_moment_μB": 0, "highest_filled_orbital": {"eV": -0.24, "percent_on_the_guest": 1}, "lowest_empty_orbital": {"eV": 1.0, "percent_on_the_guest": 0}}, "-3": {"nearest_atoms_Å": {"As": [2.1, 2.13, 2.15, 2.17]}, "guest_off_its_site_Å": 0.32, "largest_move_of_a_host_atom_Å": 1.24, "the_cell's_moment_μB": 0, "highest_filled_orbital": {"eV": 0.0, "percent_on_the_guest": 6}, "lowest_empty_orbital": {"eV": 1.2, "percent_on_the_guest": 0}}}}, "DD-RSH-CAM": {"moments_and_shares": "Hirshfeld's and Voronoi's, in our DFT code", "nearest_atoms_of_the_replaced_atom_Å": {"As": [2.39, 2.76, 2.76]}, "by_charge": {"+3": {"nearest_atoms_Å": {"Se": [2.01, 2.05], "As": [2.03, 2.13]}, "guest_off_its_site_Å": 2.4, "largest_move_of_a_host_atom_Å": 0.74, "the_cell's_moment_μB": 0, "highest_filled_orbital": {"eV": -0.21, "percent_on_the_guest": 0}, "lowest_empty_orbital": {"eV": 1.26, "percent_on_the_guest": 1}}, "+1": {"nearest_atoms_Å": {"Se": [2.04, 2.06], "As": [2.06, 2.12]}, "guest_off_its_site_Å": 2.07, "largest_move_of_a_host_atom_Å": 1.22, "the_cell's_moment_μB": 0, "highest_filled_orbital": {"eV": -0.25, "percent_on_the_guest": 1}, "lowest_empty_orbital": {"eV": 1.43, "percent_on_the_guest": 1}}, "-3": {"nearest_atoms_Å": {"As": [2.1, 2.14, 2.15, 2.17]}, "guest_off_its_site_Å": 0.35, "largest_move_of_a_host_atom_Å": 1.28, "the_cell's_moment_μB": 0, "highest_filled_orbital": {"eV": -0.01, "percent_on_the_guest": 8}, "lowest_empty_orbital": {"eV": 1.48, "percent_on_the_guest": 1}}}}}, "structure": {"host": {"relaxed_in": "r²SCAN+rVV10", "relaxed_by": "our DFT code", "cell": {"a": 13.681, "b": 3.733, "c": 9.505, "beta": 94.74}, "sites": [["As", "4i", 0.1153, 0, 0.4327], ["As", "4i", 0.2954, 0, 0.8623], ["Se", "4i", 0.131, 0, 0.966], ["Se", "4i", 0.2728, 0, 0.3345], ["Se", "4i", 0.4666, 0, 0.7111]], "starting_structure": "a measured one from the Crystallography Open Database"}, "defect_in_r²SCAN+rVV10": {"supercell_vectors_Å": [[-0.808, 0.0, 9.471], [6.841, -9.333, 0.016], [6.841, 9.333, 0.016]], "the_16_nearest_atoms_from_the_guest_by_charge_Å": {"+3": [["As", 0.52, 0.06, -1.95], ["Se", -1.99, -0.24, 0.28], ["Se", 1.14, -1.55, 0.72], ["As", -0.69, 1.54, 1.29], ["As", -0.83, -2.28, 1.95], ["Se", 2.87, -0.09, -2.17], ["Se", -0.21, -1.94, -3.06], ["Se", -0.17, 1.95, -3.21], ["Se", 0.77, -0.01, 3.75], ["Se", -1.59, 3.5, -0.01], ["As", 0.88, 3.71, -1.26], ["As", 0.72, -3.93, -1.18], ["As", 3.02, -0.07, 2.9], ["Se", -1.75, -3.91, 0.38], ["Se", -3.76, 1.74, -2.33], ["Se", -3.73, -1.91, -2.33]], "+1": [["Se", 0.05, -1.76, 1.04], ["As", -1.89, 0.01, -0.84], ["Se", -0.05, 1.76, 1.09], ["As", 1.81, 1.07, -0.3], ["As", 2.41, -2.04, 0.33], ["As", 0.87, 0.01, 3.21], ["Se", 3.19, -0.02, 1.44], ["Se", -2.24, -1.84, -2.39], ["Se", -2.27, 1.88, -2.35], ["As", -1.29, -3.77, -0.9], ["As", -1.3, 3.76, -0.94], ["As", 0.06, -1.79, -3.7], ["As", 0.13, 1.93, -3.76], ["Se", 0.9, -3.75, -1.86], ["Se", 0.9, 3.78, -1.9], ["Se", -1.52, 0.03, 4.08]], "-3": [["As", -1.75, -0.04, 1.15], ["As", 1.39, 1.06, 1.23], ["As", -0.27, -1.68, -1.31], ["As", -0.4, 1.53, -1.48], ["Se", -0.53, 1.74, 2.63], ["Se", -2.95, 1.8, -0.25], ["As", 1.64, -2.17, 2.16], ["Se", -2.83, -2.06, -0.45], ["Se", -1.31, -0.18, -3.33], ["Se", 1.8, 1.7, -2.7], ["Se", -0.64, -2.03, 3.01], ["Se", 0.29, 3.69, -0.12], ["Se", 1.94, -1.91, -2.8], ["Se", 0.32, -3.92, 0.03], ["Se", 3.9, -0.13, -0.56], ["Se", 2.55, -0.18, 3.12]]}}}, "notes": {"on all the methods": ["Charges from +3 to −3 were calculated, in a supercell of 50 atoms whose images lie 9.5 Å apart. There, at one mean-value k-point, away from Γ, VASP relaxed 199 defect structures with PBEsol, and then, with r²SCAN+rVV10, the best at each charge that the defect held. A relaxation stops, often at its first step in the second functional, once it is predicted to gain under 4 meV more in the first or 8 meV in the second (16 after its first step), and that gain is counted. One that runs out of steps may have up to 50 meV left. The size correction (after Kumagai and Oba) uses a static permittivity of 13 to 101 by axis. Of the structures in PBEsol, 40 began from random distortions on the reported site, at charges of +3, +1, −1 and −3, and two of these came to no usable end. Where PBEsol left other forms near the best there, the lowest few were relaxed in r²SCAN+rVV10 too. Last, 15 in PBEsol began from the best structure of a nearby charge, which led to a lower state at a charge of −2. That stage, with its finds carried to nearby charges, lowered the first supercell's own state by 0.40 eV at −2. Since the first supercell's size can decide between close structures, seven more of them, at charges of +3, −1 and −3, were relaxed in r²SCAN+rVV10 in a larger one too. No clearly lower state came of that. Each of three sites of Se had its own search through the charges. The numbers here are for the site Se2, on which the defect costs least in r²SCAN+rVV10, to within 0.05 eV, at a charge of +1.", "At a charge of −1 and −2 the larger supercell changed the energy by far more than is usual, so the two cells may have relaxed to different structures, and the energies and levels there are less sure.", "An element's sites are numbered in the order in which the structure lists them.", "Every value leaves out spin–orbit coupling, which in r²SCAN+rVV10 hardly changes the host's gap.", "The host was relaxed with its symmetry kept. On a coarser k-mesh that both codes took, VASP's gap with the supercell's PAW files differs from our DFT code's in HSE06 by −0.013 eV (−1.2%), and in DD-RSH-CAM by +0.009 eV (+0.9%).", "DD-RSH-CAM's share of exact exchange comes from the electronic permittivity in r²SCAN, and wasn't made self-consistent. Fitted to the screening in the random-phase approximation on r²SCAN's bands, its inverse range is 1.22 Å⁻¹.", "The search can still miss a lower structure. In 91 settled defects of a random sample, twelve further random starting structures at each charge that they held lowered the least energy at some Fermi level by over 0.1 eV in 11, in r²SCAN's first supercell. The median of those falls was 0.4 eV (17% of the gap), and the largest 1.9 eV. Counting unstable charges too, 27 of 424 states fell by over 0.1 eV. This record's values include no such further random structures.", "At a charge of −2, the search's last stage replaced its earlier state, for a gain of under 0.5 eV. That earlier state could still be the lower in a larger supercell or a hybrid.", "To scale any error here, 0.1 eV is 9.4% of this crystal's gap in HSE06. The tests and other runs of ours that the methods' notes cite mostly used earlier builds of the programs."], "on r²SCAN+rVV10": ["Aligned by the mean electrostatic potential, HSE06's valence-band top lies 0.15 eV below r²SCAN+rVV10's, and its conduction-band bottom 0.17 eV above r²SCAN+rVV10's, whose gap is 0.74 eV with the supercell's settings. Unless it is said below, a deep level stays put while those edges move, so its depth changes by that edge's shift.", "With r²SCAN+rVV10, VASP also relaxed the states that are stable or nearly so in a larger supercell, of 100 atoms whose images lie 13.7 Å apart, and corrected them likewise. That changed their energies by +0.12 eV at +3, +0.03 eV at +2, +0.13 eV at +1, +0.16 eV at 0, +0.60 eV at −1, +0.71 eV at −2 and +0.23 eV at −3. In that cell they and the perfect crystal were last relaxed with four k-points in place of one, which by itself changed their energies by up to 0.02 eV. The results include those changes, while the structures and the relaxation that follows a capture are the first cell's. Any other charge takes the change of the nearest one that was repeated. Counting from the valence-band top, the first cell alone gave (+3/+1) at 0.26 eV; (+1/−1) at 0.56 eV; (−1/−3) at 0.83 eV. Not all of that is settled. A still larger cell might move the formation energy by up to as much again, either way.", "The level (+3/+1) takes more than one electron at once (negative U), and there the charge +2 lies 0.50 eV higher. It isn't clear whether one of its orbitals shifts with a band edge from r²SCAN to HSE06, which leaves its donor level and its acceptor level unsettled.", "At a charge of −3, it has 4 As at 2.10 to 2.17 Å, where Se had 3 As at 2.42 to 2.75 Å, and lies 0.3 Å off the site, and one As atom has moved 1.2 Å towards the defect's site. At a charge of +1, it has 2 Se at 2.04 to 2.07 Å and 2 As at 2.07 to 2.13 Å, where Se had 3 As at 2.42 to 2.75 Å (of which 2 As are now 4.11 to 4.23 Å away), and lies 2.0 Å off the site, and one As atom has moved 1.1 Å towards the defect's site. At a charge of +3, it has 2 As at 2.02 to 2.13 Å and 2 Se at 2.02 to 2.05 Å, where Se had 3 As at 2.42 to 2.75 Å (of which 1 As is now 4.01 Å away), and lies 2.4 Å off the site, and one As atom has moved 0.7 Å away from the defect's site.", "At a charge of −1 it or the atoms near it can rearrange, but the best such structure that was found misses being stable by 0.15 eV where it comes nearest: it has 1 Se at 2.06 Å and 4 As at 2.09 to 2.90 Å, where Se had 3 As at 2.42 to 2.75 Å, and lies 1.6 Å off the site, and 2 As atoms have moved 1.3 to 1.6 Å towards the defect's site.", "At a charge of +2 the defect can capture a hole from the valence-band top, which frees 0.76 eV. The atoms then move, by 17.8 amu^½ Å in mass-weighted distance, and give 0.55 eV to phonons, so the emission peaks at 0.21 eV. Of that relaxation, 0.11 eV is the correction for the cell's size, mostly for the ions' polarisation beyond it. The motion and its forces are only those within the cell. Any error in HSE06's gap passes into these energies. So this capture's relaxation may include a step from one well to another, which one pair of parabolas doesn't describe, and no phonon energy, Huang–Rhys factor, barrier or width is given. This capture is at the level (+3/+2), 0.76 eV above the valence-band top and 0.30 eV below the conduction-band bottom. That isn't among the levels above, since the state at a charge of +2 misses being stable by 0.50 eV where it comes nearest. In that state, with one unpaired electron and 69% of the atoms' spin on two As and three Se, it has 2 As at 2.02 to 2.10 Å and 2 Se at 2.02 to 2.07 Å, where Se had 3 As at 2.42 to 2.75 Å (of which 1 As is now 3.06 Å away), and lies 2.5 Å off the site, and 2 As atoms have moved 0.6 to 0.7 Å off their sites. With the atoms held, the captured hole's level lies near its band as the supercell's own run has that, which needn't be at the edge from which these energies count. So it may be mixed with that band's states, which would weaken the forces, and the phonons' energy, the Huang–Rhys factor and any emission's width aren't settled. By these energies so much of what the capture frees goes to phonons that it would hardly give light, so its peak is only for information. In our tests of an earlier version of this method in GaN, emission peaks were 0.15 to 0.9 eV too low, or 4 to 26% of its gap.", "At a charge of −1 at least one starting structure didn't settle, or moved atoms too far out for this cell, and is left out. That near the valence-band top, and at so high a charge, (+3/+1) may not lie in the gap at all, given the error of the correction for the cell's size.", "The levels on the other sites are only for information, and are from r²SCAN+rVV10's energies in the first supercell, counted from HSE06's valence-band top. On Se3 it costs 0.45 eV more in mid-gap, and has (+3/+1) at 0.48 eV; (+1/−1) at 0.60 eV; (−1/−3) at 0.81 eV. On Se1 it costs 0.83 eV more in mid-gap, and has (+1/−2) unsettled at 0.65 eV, though that isn't settled. On Se1 the levels aren't settled, since at a charge of +3, +2, −1 and −3 a rearrangement reached the far half of the cell. Started from the same rearrangement, the perfect supercell gains nothing that matters in PBEsol, so the rearrangement is the defect's own, and reaches too far for this cell. So a lower state on another site may have been missed.", "These numbers aren't settled, and are only for information. Counted from the valence-band top, the runs put the level (+1/−3) at 0.72 eV.", "The chemical potentials rest on energies at 0 K in r²SCAN+rVV10, by our DFT code, of the elements, the host and any competing phases, each relaxed within its symmetry and searched for lower magnetic states in small cells. Those phases were picked from lists of known and predicted crystals by earlier calculations and learned potentials' estimates, so one may have been missed. Unmeasured cells that seem to be only the host with a little of the guest weren't counted.", "The potentials depend on a compound of which our lists have no measured structure. If it isn't really so stable, the defect would usually cost less.", "By these energies, which may misrank them, this crystal lies at least 14 meV per atom above another form of its formula. Competing phases that are at least four fifths that formula were raised by as much for that part of their atoms, or that difference would count many times over.", "No charge more positive than +3 was calculated, though it may reach one, so a level may be missing, and the formation energy too high.", "At a charge of +1 and +3 it has moved so far that it is really an interstitial beside a vacancy.", "Only the nearest neighbours are listed, so longer bonds may be left out."], "on HSE06": ["Our DFT code then relaxed the perfect cell and seven of the defect's structures in HSE06, on the same lattice but without dispersion forces. The perfect cell's atoms moved by up to 0.04 Å, which gained 0.10 eV, and the defect's structures were given the same moves beforehand. The valence-band top and the gap of 1.02 eV are HSE06's by our DFT code for the crystal's own cell, whose atoms were relaxed likewise, but on a k-mesh and with its symmetry kept. That narrowed the gap by 0.04 eV.", "At each structure's end our DFT code searched for a lower electronic state, with the net spin free. The atoms were held in that search, so it can miss a state that is lower only once they have moved. For the states that count it found none more than 0.03 eV lower.", "With r²SCAN+rVV10, VASP also relaxed the states that are stable or nearly so in a larger supercell, of 100 atoms whose images lie 13.7 Å apart, and corrected them likewise. That changed their energies by +0.12 eV at +3, +0.03 eV at +2, +0.13 eV at +1, +0.16 eV at 0, +0.60 eV at −1, +0.71 eV at −2 and +0.23 eV at −3. In that cell they and the perfect crystal were last relaxed with four k-points in place of one, which by itself changed their energies by up to 0.02 eV. HSE06 wasn't run in that cell, and its energies at those charges are given the same changes. Any other charge takes the change of the nearest one that was repeated.", "Its levels in HSE06 aren't settled, since not every run finished soundly.", "Counting from the valence-band top, the study from r²SCAN+rVV10's energies, in HSE06's gap of 1.06 eV on r²SCAN's structure, has (+3/+1) at 0.27 eV; (+1/−3) at 0.72 eV. Not all of that study's levels are settled.", "These further numbers aren't settled. A state at a charge of −3 isn't counted, since in the hybrid even the atoms far from the defect moved a long way. If it is counted, then by HSE06's own states, at +3, +2, +1, 0, −1, −2 and −3, (+3/+1) lies 0.21 eV above the valence-band top, and (+1/−3) lies 0.25 eV below the conduction-band bottom."], "on DD-RSH-CAM": ["Our DFT code then relaxed the perfect cell and eight of the defect's structures in DD-RSH-CAM, on the same lattice but without dispersion forces. The perfect cell's atoms moved by up to 0.04 Å, which gained 0.06 eV, and the defect's structures were given the same moves beforehand. The valence-band top and the gap of 0.94 eV are DD-RSH-CAM's by our DFT code for the crystal's own cell, whose atoms were relaxed likewise, but on a k-mesh and with its symmetry kept. That narrowed the gap by 0.02 eV. DD-RSH-CAM's share of exact exchange falls from 100% at short range to 6% at long range, which is the inverse of the crystal's electronic permittivity, and is half way between at 0.4 Å.", "At each structure's end our DFT code searched for a lower electronic state, with the net spin free. The atoms were held in that search, so it can miss a state that is lower only once they have moved. For the states that count it found none more than 0.03 eV lower.", "At a charge of +1 the defect was also relaxed from the structure and spin that it has in HSE06, which gave the state that counts, whose gain on relaxing is from there.", "With r²SCAN+rVV10, VASP also relaxed the states that are stable or nearly so in a larger supercell, of 100 atoms whose images lie 13.7 Å apart, and corrected them likewise. That changed their energies by +0.12 eV at +3, +0.03 eV at +2, +0.13 eV at +1, +0.16 eV at 0, +0.60 eV at −1, +0.71 eV at −2 and +0.23 eV at −3. In that cell they and the perfect crystal were last relaxed with four k-points in place of one, which by itself changed their energies by up to 0.02 eV. DD-RSH-CAM wasn't run in that cell, and its energies at those charges are given the same changes. Any other charge takes the change of the nearest one that was repeated.", "As the Fermi level rises through the gap, the defect's charge goes from +3 to +1, then −3. (+3/+1) lies 0.21 eV above the valence-band top and 0.72 eV below the conduction-band bottom. It takes more than one electron at once (negative U), and there the charge +2 lies 0.60 eV higher. (+1/−3) lies 0.79 eV above the valence-band top and 0.15 eV below the conduction-band bottom. It takes more than one electron at once (negative U), and there the charge 0 lies 0.15 eV higher by a hydrogen-like estimate, −1 lies 0.18 eV higher and −2 lies 0.65 eV higher.", "Counting from the valence-band top, the study from r²SCAN+rVV10's energies, in HSE06's gap of 1.1 eV, has (+3/+1) at 0.27 eV; (+1/−3) at 0.72 eV. That puts (+3/+1) 0.79 eV and (+1/−3) 0.34 eV below HSE06's conduction-band bottom. Not all of that study's levels are settled.", "At a charge of −3, it has 4 As at 2.10 to 2.17 Å, where Se had 3 As at 2.41 to 2.75 Å, and lies 0.4 Å off the site, and one As atom has moved 1.3 Å towards the defect's site. At a charge of +1, it has 2 Se at 2.04 to 2.06 Å and 2 As at 2.06 to 2.12 Å, where Se had 3 As at 2.41 to 2.75 Å (of which 2 As are now 3.92 to 4.23 Å away), and lies 2.1 Å off the site, and one As atom has moved 1.2 Å towards the defect's site. At a charge of +3, it has 2 Se at 2.01 to 2.05 Å and 2 As at 2.03 to 2.13 Å, where Se had 3 As at 2.41 to 2.75 Å (of which 1 As is now 4.04 Å away), and lies 2.4 Å off the site, and 2 As atoms have moved 0.6 to 0.7 Å away from the defect's site.", "At a charge of −1 it can rearrange, but the best such structure that was found misses being stable by 0.18 eV where it comes nearest: it has 1 Se at 2.05 Å and 4 As at 2.08 to 2.88 Å, where Se had 3 As at 2.41 to 2.75 Å, and lies 1.6 Å off the site, and 2 As atoms have moved 1.3 to 1.6 Å towards the defect's site.", "The defect's own relaxation in DD-RSH-CAM gained 0.03 eV at +3, 0.06 eV at +2, 0.03 eV at +1, 0.09 eV at 0, 0.04 eV at −1, 0.04 eV at −2 and 0.06 eV at −3.", "At a charge of −1 at least one starting structure didn't settle, or moved atoms too far out for this cell, and is left out. That near the valence-band top, and at so high a charge, (+3/+1) may not lie in the gap at all, given the error of the correction for the cell's size. That near the conduction-band bottom, and at so high a charge, (+1/−3) may not lie in the gap at all, given the error of the correction for the cell's size.", "The levels on the other sites are only for information, and are from r²SCAN+rVV10's energies in the first supercell, counted from HSE06's valence-band top. On Se3 it costs 0.45 eV more in mid-gap, and has (+3/+1) at 0.48 eV; (+1/−1) at 0.60 eV; (−1/−3) at 0.81 eV. On Se1 it costs 0.83 eV more in mid-gap, and has (+1/−2) unsettled at 0.65 eV, though that isn't settled. On Se1 the levels aren't settled, since at a charge of +3, +2, −1 and −3 a rearrangement reached the far half of the cell. Started from the same rearrangement, the perfect supercell gains nothing that matters in PBEsol, so the rearrangement is the defect's own, and reaches too far for this cell. So a lower state on another site may have been missed.", "No charge more positive than +3 was calculated, though it may reach one, so a level may be missing, and the formation energy too high.", "At a charge of +1 and +3 it has moved so far that it is really an interstitial beside a vacancy.", "Only the nearest neighbours are listed, so longer bonds may be left out."]}, "run_times": ["HSE06 single point, with a search for lower states, in our DFT code (50 atoms): 279 s on 8 vCPUs (Intel Xeon).", "HSE06 relaxation, with a search for lower states, in our DFT code, 9 runs (50 atoms): 223 to 2,646 s each on 8 vCPUs (Intel Xeon).", "HSE06 band edges of the host in our DFT code (10 atoms): 22 s on 16 vCPUs (AMD EPYC).", "HSE06 relaxation of the host's own cell in our DFT code (10 atoms): 69 s on 8 vCPUs (AMD EPYC).", "HSE06 band edges of the host in our DFT code (10 atoms): 39 s on 8 vCPUs (AMD EPYC).", "DD-RSH-CAM single point, with a search for lower states, in our DFT code (50 atoms): 342 s on 8 vCPUs (Intel Xeon).", "DD-RSH-CAM relaxation, with a search for lower states, in our DFT code, 9 runs (50 atoms): 201 to 1,182 s each on 8 vCPUs (AMD EPYC, Intel Xeon).", "DD-RSH-CAM band edges of the host in our DFT code (10 atoms): 30 s on 16 vCPUs (AMD EPYC).", "DD-RSH-CAM relaxation of the host's own cell in our DFT code (10 atoms): 66 s on 8 vCPUs (AMD EPYC).", "DD-RSH-CAM band edges of the host in our DFT code (10 atoms): 181 s on 8 vCPUs (Intel Xeon).", "r²SCAN+rVV10 single point, with a search for lower states, in our DFT code, 4 runs (50 atoms): 62 to 118 s each on 8 vCPUs (Intel Xeon).", "r²SCAN+rVV10 single point of a reference in our DFT code, 2 runs (3 to 12 atoms): 3 s each on 8 vCPUs (AMD EPYC)."]}